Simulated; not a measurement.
{"formula": "Cs2MgNp2S6", "space_group": "C2/m", "property": "refractive index and optical absorption", "method": {"name": "r²SCAN+rVV10 by independent particles, moved to HSE06's gap, without excitons, local fields, phonons or spin–orbit coupling", "program": "dft", "known_error": "We have no test on magnets, and in our tests on 54 other crystals with direct gaps over 1.2 eV, it missed the refractive index measured below the gap by 3% on average."}, "notes": ["Spin–orbit coupling, which is left out, splits a partly filled f shell, and may change the gap and this spectrum markedly.", "The onsets share the error of HSE06's gap. We have no test on such magnets, and in our tests on four magnetic dioxides of actinides HSE06 missed the measured gap by 0.3 eV on average.", "The remaining notes are on the crystal's structure and ground state.", "A partly filled 5f shell has several states in r²SCAN, and a calculation can end in one that is up to 0.1 eV per atom above the lowest, with another gap and another ranking of the magnetic orders.", "The ground state's moments on neptunium are the spins alone, without the orbital moments that spin–orbit coupling brings. The real moments on neptunium, and their order, may be quite different, or they may vanish.", "r²SCAN puts the filled 5f levels of neptunium too high and the empty ones too low, so the real gap may be much wider than r²SCAN's.", "r²SCAN+rVV10 can choose the wrong magnetic order, or give one to a crystal that really has none."], "caution": "Some of these results are doubtful; see the notes after them.", "structure": {"cell": {"a": 6.862, "b": 11.864, "c": 8.456, "beta": 105.34}, "sites": [["Cs", "4g", 0, 0.1647, 0], ["Mg", "2c", 0, 0, 0.5], ["Np", "4h", 0, 0.3336, 0.5], ["S", "4i", 0.272, 0, 0.3253], ["S", "8j", 0.2237, 0.1663, 0.6763]], "relaxed_in": "r²SCAN+rVV10", "starting_structure": "a calculated one from the Alexandria database"}, "values": {"refractive_index_at_long_wavelengths": 2.14, "electronic_permittivity": 4.57, "refractive_index_at_589_nm": 2.25, "refractive_index_at_589_nm_by_polarisation": {"perpendicular to the ab plane": 2.1, "at 30° from a": 2.3, "at 30° from b": 2.35}, "birefringence_at_long_wavelengths": 0.163, "birefringence_at_589_nm": 0.248, "abbe_number": null, "onset_of_direct_absorption_at_1_per_μm_eV": 2.57, "onset_above_band_gap_eV": 0.0, "onset_of_direct_absorption_at_10_per_μm_eV": 3.8, "direct_absorption_at_589_nm_per_μm": 0, "efficiency_of_an_ideal_solar_cell_0.5_μm_thick_by_direct_absorption_percent": 10.8}, "ground_state": {"method": "r²SCAN+rVV10", "program": "dft", "energy_above_hull_meV_per_atom": 0, "magnetic_order": "antiferromagnetic"}, "notes_on_the_results": {"notes": ["Every transition is moved up by 1.40 eV, which makes the least direct gap 2.57 eV, as in HSE06. That is also its band gap.", "The transition across r²SCAN+rVV10's least direct gap is forbidden or nearly so: its Kane energy 2|p|²/m is under 0.01 eV. The first transition at that point whose mean Kane energy is 1 eV or more lies 2.95 eV higher.", "Some polarisation reaches 1 per μm at 2.57 eV, and at 2.93 eV all of them do, a spread of 0.36 eV. The first polarisation lies at 30° from b and the last at 26° from b, 12° apart.", "Up to 10 eV, the mean ε₂, smoothed by 0.1 eV, has peaks of 0.71 at 2.7 eV, 4.9 at 5.8 eV and 6.3 at 8.9 eV.", "The mean index rises by 0.2213 from 656 to 486 nm, for an Abbe number of 5.7, which doesn't count, since the crystal absorbs at or near those wavelengths.", "Sunlight (AM1.5G) offers 5.4 mA/cm² above the band gap of 2.57 eV, of which a film 500 nm thick on a mirror, with no reflection at its front, absorbs 5.2. With only the radiative loss of a perfect absorber with that gap, a film's efficiency would be 10.8%. That is as uncertain as the absorption near the edge.", "The shift exceeds the gap that it corrects, so the strength of the absorption near the edge is uncertain. Where that absorption is strong, the index is uncertain too, even at long wavelengths. In a magnet one shift for all transitions is crude, and those within an ion's own shell, which colour many such crystals, are missing. With Np, spin–orbit coupling could lower the edge by anything from almost nothing to about 1.2 eV, and no value from this spectrum is corrected for that. If p, d or f levels of Np form a band edge, spin–orbit coupling mixes them, which can brighten a weak or forbidden transition, though not one that parity forbids, and can shrink the spread between polarisations. r²SCAN+rVV10 misplaces the f levels of Np, so the transitions from or to them are unreliable."]}, "run_times": {"this_property": ["HSE06 single point with band energies, with its SCF unconverged (22 atoms, 12 k-points, bands at 7 k-points, spin-polarised): 2.2 min on 32 vCPUs (Intel Xeon).", "HSE06 single point with band energies, 2 runs (22 atoms, 12 k-points, bands at 7 k-points, spin-polarised): 10 to 28 min each on 32 vCPUs (Intel Xeon).", "PBEsol+U single point, with its SCF unconverged (22 atoms, 6 k-points, spin-polarised): 45 s on 4 vCPUs (AMD EPYC).", "PBEsol+U single point, 2 runs (22 atoms, 6 k-points, spin-polarised): 20 s to 2.5 min each on 4 vCPUs (AMD EPYC).", "PBEsol+U search for the lowest filling of the orbitals (22 atoms, 6 k-points, spin-polarised, light settings): 3.8 min on 4 vCPUs (AMD EPYC).", "r²SCAN+rVV10 single point with independent-particle optics, with its SCF unconverged (22 atoms, 64 k-points, 164 empty bands, spin-polarised): 7.7 min on 16 vCPUs (Intel Xeon).", "r²SCAN+rVV10 single point with independent-particle optics (22 atoms, 64 k-points, 164 empty bands, k·p interpolation between the k-points, spin-polarised): 34 min on 32 vCPUs (Intel Xeon).", "r²SCAN+rVV10 single point with independent-particle optics (22 atoms, 64 k-points, 1 k-point for the optics, 83 empty bands, spin-polarised): 9.7 min on 16 vCPUs (AMD EPYC).", "Together these used 45 vCPU-hours."]}}